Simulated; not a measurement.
{"formula": "NiRhPd4", "space_group": "C2/m", "property": "relaxed structure and formation energy", "method": {"name": "r²SCAN", "program": "dft", "known_error": "On magnetic metals in our tests, it missed measured formation enthalpies by 0.08 eV per atom and volumes by 2% on average. Its competing phases and elements may have used any of our builds. Put on one zero, their energies agreed within 0.13 meV per atom in nine of ten, but about one magnetic run in fifty ended in another state."}, "notes": ["A learned potential took the relaxation's first steps, and DFT finished it. No distortion of lower symmetry was looked for, except any that an order of spins or orbitals brings, so the crystal may be unstable against one.", "The hull is built from a list of measured and predicted phases of these elements, in the same method. Most of those were relaxed by a learned potential and then loosely by DFT, which in a few left the potential's cell as it was.", "In our tests the cohesive energies of 22 transition metals missed by 0.4 eV per atom on average, and a compound carries its elements' errors in proportion.", "The states at the Fermi level are averaged over about 0.1 eV.", "A label such as Pd1 counts that element's sites, in the structure's order.", "The formation energy is relative to ferromagnetic fcc Ni, fcc Rh and fcc Pd (ferromagnetic in r²SCAN, unlike the real metal; the moments lower that metal by about 10 meV per Pd atom).", "Our list of phases has no other structure of this formula, so none was compared.", "The calculation leaves out spin–orbit coupling, which is strong on Rh, and can change or remove the moments, and with them the order and any gap.", "r²SCAN can give a metal moments that are too large, or that the real one lacks, and can choose the wrong order."], "structure": {"cell": {"a": 14.15, "b": 2.728, "c": 4.714, "beta": 109.96}, "sites": [["Ni", "2a", 0, 0, 0], ["Rh", "2d", 0, 0.5, 0.5], ["Pd", "4i", 0.1642, 0, 0.8273], ["Pd", "4i", 0.3396, 0, 0.6803]], "relaxed_in": "r²SCAN", "before_relaxation": {"source": "a calculated one from the Alexandria database", "space_group": "C2/m", "cell": {"a": 14.227, "b": 2.751, "c": 4.768, "beta": 109.51}, "sites": [["Ni", "2a", 0, 0, 0], ["Rh", "2d", 0, 0.5, 0.5], ["Pd", "4i", 0.1638, 0, 0.8317], ["Pd", "4i", 0.3383, 0, 0.6736]]}}, "values": {"formation_energy_eV_per_atom": 0.035, "energy_above_hull_meV_per_atom": 50, "cohesive_energy_eV_per_atom": 4.38, "band_gap_eV": 0.0, "states_at_fermi_level_per_eV_per_atom": 0.9, "unenhanced_sommerfeld_coefficient_mJ_per_K2_per_mol_of_atoms": 2.13, "density_g_per_cm3": 11.4, "volume_Å3_per_atom": 14.25, "magnetic_order": "ferromagnetic", "kind_of_order_is_decided_in_this_method": true, "net_moment_μB_per_formula_unit": 3.53, "dimensions_of_bonding": 3, "is_polar": false, "nearest_neighbours_Å": {"Ni–Pd": 2.64, "Rh–Pd": 2.68}, "neighbours": {"Ni": "6 Pd (4 at 2.64 and 2 at 2.71 Å), 4 Rh at 2.72 Å and 2 Ni at 2.73 Å [cuboctahedron]", "Rh": "6 Pd at 2.68 Å, 4 Ni at 2.72 Å and 2 Rh at 2.73 Å [cuboctahedron]", "Pd1": "2 Rh at 2.68 Å, 9 Pd at 2.71 to 2.80 Å and 1 Ni at 2.71 Å [cuboctahedron]", "Pd2": "2 Ni at 2.64 Å, 1 Rh at 2.68 Å and 9 Pd at 2.71 to 2.87 Å [cuboctahedron]"}, "lowest_mixture_of_other_formulas": [{"formula": "NiPd3", "space_group": "P4/mmm", "share_of_atoms": 0.667, "formation_energy_eV_per_atom": -0.023, "structure_is_by_analogy": true}, {"formula": "Pd", "share_of_atoms": 0.167}, {"formula": "Rh", "share_of_atoms": 0.167}], "energy_above_that_mixture_meV_per_atom": 50}, "run_times": {"relaxation_and_ground_state": ["The learned potential PET-OMat, first guess at the structure, which DFT may not use (6 atoms): 10 s on 4 vCPUs (AMD EPYC).", "r²SCAN single point, 5 runs (6 atoms): from 12 s (135 k-points, spin-polarised) to 29 s (480 k-points, spin-polarised, light settings) on 4 vCPUs (AMD EPYC), summing to 1.8 min.", "r²SCAN single point, 13 runs (spin-polarised): from 9 s (12 atoms, 240 k-points, light settings) to 87 s (24 atoms, 196 k-points, light settings) on 16 vCPUs, summing to 7.5 min.", "r²SCAN relaxation, 3 runs (spin-polarised): from 18 s (6 atoms, 480 k-points, 5 steps) to 4.8 min (24 atoms, 120 k-points, 8 steps) on 16 vCPUs (AMD EPYC), summing to 5.5 min.", "r²SCAN single point with band energies (6 atoms, 972 k-points, bands at 614 k-points, spin-polarised): 25 s on 16 vCPUs (AMD EPYC).", "Together these used 3.7 vCPU-hours."]}}